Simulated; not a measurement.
{"material": "amorphous SiO₂/largely crystalline HfO₂ with an oxide layer of 75% Ca and 25% Sr", "family": "dipole layers between amorphous silica and largely crystalline hafnia", "design": {"dopant": "Sr", "codopant": "Ca", "share": 75}, "added_cations_1e14_per_cm2": {"Ca": 5.44, "Sr": 1.81}, "method": "Learned potentials made this structure. NEP89 quenched the two films, and PET-MAD relaxed them, and then, with every mass set to 25 u, melted the middle of the stack at 5000 K, held it at 3200 K for 4.5 ps, cooled it to 1400 K in 9 ps and then to 100 K, and relaxed it. r²SCAN at 500 eV (PAW, Γ point, dipole correction) then relaxed it for up to 12 steps, towards 0.12 eV/Å. Atoms tagged 0 stayed where the potentials put them, and those tagged 2 moved as one body. The undoped stacks' and crystalline oxides' values were calculated beforehand in the DFT code, with the same PAW files. A threshold shift is the vacuum step of a blank, which is the same stack with a layer of HfO₂, less this stack's.", "check_against_measurements": "This method missed its check: for six elements, differences between mean shifts were 0.32 V off, where 0.25 was allowed and predicting no change gives 0.44. That supports a large change's direction, and not its size. The other quantities are unchecked. No measured shift was compared for Ca. Measured with Sr alone, in other stacks: the most negative of five caps of unknown dose (Kirsch et al., Applied Physics Letters, 2008), whose shifts were 0.25 to 0.6 V in size (Sivasubramani et al., VLSI Symposium 2007).", "limits": "There is no silicon channel, gate metal or fixed charge, and the layer was put at the interface by hand. The potentials have no explicit long-range electrostatics. PET-MAD's energies favour large dipoles more than r²SCAN's do, so it probably exaggerates differences between layers. The slab's free faces can set its gap. The melt's height is fixed by an assumed volume for each oxide, which the added thickness mostly repeats.", "note": "This is one small glass. Its step scatters from glass to glass by 0.6 to 1.2 V, depending on the layer, so only the mean of many is a prediction. A state's shares are as the DFT code divides it among the atoms, and another division would give other shares.", "zero_of_the_shifts": "The blank only adds HfO₂ to HfO₂, which should shift nothing, yet its vacuum step lies 0.26 ± 0.05 V from that of the stack with no layer, for an unknown cause. So the zero of these shifts is unsure by about that much, and those from the blank were mostly more negative than the measured ones.", "threshold_shift_of_all_cells_V": {"mean": -0.994, "standard_error": 0.088, "cells": 128, "mean_from_the_stack_with_no_layer": -0.729}, "r2SCAN": {"vacuum_step_hafnia_less_silica_eV": -1.145, "slab_gap_eV": 4.172, "highest_filled_state_shares": {"Si": 0.03, "O": 0.95, "Hf": 0.01, "Ca": 0.0, "Sr": 0.0}, "lowest_empty_state_shares": {"Si": 0.0, "O": 0.43, "Hf": 0.55, "Ca": 0.01, "Sr": 0.0}, "threshold_shift_V": 0.184, "largest_force_left_eV_per_angstrom": 0.086, "dopants": {"Ca": {"effective_coordination_number": 4.81, "oxygen_bond_angstrom": 2.337, "share_of_its_oxygens_on_Si": 0.57, "share_of_its_oxygens_on_Hf": 0.68}, "Sr": {"effective_coordination_number": 5.79, "oxygen_bond_angstrom": 2.58, "share_of_its_oxygens_on_Si": 0.91, "share_of_its_oxygens_on_Hf": 0.18}}, "Si_O_Si_bridges": 38, "oxygens_on_one_Si": 20, "O_O_bonds": 0}, "structure_from_the_learned_potentials": {"cell_angstrom": [10.5, 10.5, 29.0], "elements": "Si O Si O O Si Si O Si O O O O Si O Si O O O O Si O Si O O Si Si Si O O O O Si O O Si O O O Si O O O Si O Si O O O O O O O Si Si O O O O O O O Si Si Si O Si O O Si O O Hf Hf Hf Hf Hf O O O Hf Hf O Hf Hf O O O O O O Hf O O O O O O Hf Hf O Hf O O O O O O Hf O O O Hf O Hf O Hf Hf O O O O O Hf O Hf O O O O O Hf Hf O Hf Hf O O O O O O O O O O O Ca O Ca O O Ca O Sr Ca O Sr Ca Ca", "tags": "1111001010010000000001011110000101010010101000101011001100011111111100112221222221112211211212121111121211121212221211212212121212211221211121221111111111111111", "positions_angstrom": [[7.113, 4.807, 9.193], [4.241, 3.513, 11.836], [0.941, 3.774, 9.849], [2.363, 1.446, 11.802], [0.617, 8.298, 5.867], [5.634, 7.336, 8.548], [4.871, 4.917, 11.166], [6.863, 6.361, 8.998], [9.968, 0.088, 14.171], [8.092, 10.269, 7.944], [0.619, 5.64, 6.003], [4.852, 8.01, 9.79], [3.835, 1.949, 5.377], [0.667, 4.243, 6.833], [4.625, 6.351, 7.722], [8.202, 0.136, 6.349], [4.425, 3.103, 7.618], [7.179, 9.641, 5.537], [0.771, 4.534, 8.432], [8.822, 2.155, 8.578], [4.677, 1.736, 8.457], [5.752, 4.263, 9.907], [8.435, 2.931, 7.211], [4.956, 1.148, 13.597], [9.278, 7.802, 15.217], [0.473, 2.868, 14.72], [3.242, 2.511, 11.023], [1.352, 7.004, 6.463], [7.817, 1.752, 6.226], [5.42, 7.312, 5.376], [9.778, 3.491, 6.511], [4.68, 5.662, 15.226], [3.579, 0.453, 6.02], [9.745, 10.116, 12.614], [2.006, 3.444, 6.4], [3.567, 7.637, 10.766], [9.753, 10.49, 5.869], [1.272, 7.04, 8.097], [0.196, 4.25, 13.972], [5.799, 8.831, 5.942], [3.86, 8.392, 12.148], [2.869, 7.014, 5.915], [2.522, 3.611, 10.072], [7.788, 0.97, 8.992], [6.238, 1.427, 8.781], [0.658, 9.84, 6.365], [8.398, 4.764, 10.222], [2.009, 0.063, 5.81], [10.046, 6.922, 9.912], [0.725, 9.852, 7.974], [8.284, 0.54, 10.508], [5.825, 5.503, 12.276], [3.978, 0.544, 7.598], [3.627, 3.347, 6.223], [9.559, 5.781, 10.919], [0.295, 2.34, 10.087], [5.976, 8.555, 7.535], [4.214, 4.76, 5.624], [7.401, 4.099, 7.734], [3.541, 0.765, 17.912], [7.846, 8.59, 11.469], [3.971, 1.577, 9.892], [6.068, 6.078, 15.803], [0.667, 8.007, 9.357], [5.192, 0.326, 14.942], [3.683, 5.99, 10.792], [8.988, 9.621, 11.199], [9.645, 8.176, 18.608], [4.566, 9.791, 5.459], [4.319, 6.324, 6.119], [0.303, 4.719, 11.022], [2.106, 8.19, 10.192], [6.892, 4.371, 22.093], [9.48, 2.618, 23.191], [4.229, 9.62, 23.184], [9.024, 5.57, 14.42], [9.482, 9.617, 23.189], [8.333, 0.871, 23.617], [5.483, 6.118, 21.608], [2.762, 6.12, 21.804], [1.646, 4.371, 22.095], [2.851, 6.254, 19.321], [6.963, 9.7, 17.518], [8.552, 2.448, 19.632], [9.479, 6.116, 23.19], [5.523, 4.373, 23.568], [9.915, 5.494, 16.321], [2.216, 4.322, 19.922], [0.273, 7.873, 23.557], [3.832, 7.923, 18.466], [9.746, 4.074, 19.015], [1.646, 7.871, 22.087], [1.768, 8.078, 19.963], [8.332, 4.371, 23.619], [7.403, 2.518, 17.95], [0.272, 4.366, 23.565], [5.887, 1.282, 16.087], [1.823, 2.654, 17.692], [5.943, 0.954, 18.205], [2.111, 0.804, 16.386], [1.953, 0.775, 20.012], [6.895, 7.866, 22.089], [9.665, 0.89, 19.158], [2.759, 2.623, 21.807], [4.812, 2.711, 18.759], [10.246, 2.804, 16.197], [7.303, 4.348, 19.958], [0.234, 2.613, 21.609], [2.879, 2.49, 19.33], [8.013, 6.116, 21.797], [7.076, 7.615, 19.948], [5.48, 2.629, 21.608], [6.896, 0.87, 22.089], [2.759, 9.621, 21.796], [3.083, 9.664, 19.186], [5.522, 0.872, 23.556], [0.025, 9.669, 19.409], [5.9, 8.242, 18.592], [8.333, 7.863, 23.617], [1.966, 2.282, 14.973], [8.008, 2.622, 21.802], [3.082, 7.874, 23.614], [5.062, 9.958, 19.264], [4.23, 2.622, 23.194], [7.018, 1.103, 19.97], [1.643, 0.87, 22.09], [6.701, 4.814, 16.662], [3.082, 0.869, 23.615], [10.318, 9.294, 10.23], [0.231, 9.622, 21.604], [5.523, 7.871, 23.56], [7.612, 8.728, 15.719], [6.042, 4.257, 18.461], [3.082, 4.374, 23.624], [4.231, 6.121, 23.193], [0.438, 4.269, 17.514], [5.482, 9.616, 21.601], [1.391, 9.786, 17.821], [0.863, 10.196, 14.93], [4.654, 5.565, 18.84], [0.238, 6.116, 21.61], [9.146, 6.079, 12.438], [0.273, 0.866, 23.563], [8.005, 9.618, 21.807], [6.029, 9.421, 14.654], [7.918, 3.936, 14.225], [7.117, 6.687, 14.662], [3.02, 10.321, 13.138], [8.646, 10.473, 15.12], [0.383, 7.647, 16.725], [10.075, 1.734, 13.893], [6.319, 7.347, 16.844], [6.169, 7.707, 12.651], [3.634, 10.413, 15.422], [5.324, 3.67, 14.025], [8.966, 6.247, 19.72], [1.604, 5.95, 17.846], [9.225, 2.829, 11.892], [1.39, 0.47, 9.778], [8.062, 2.274, 15.767]]}, "structure_after_r2SCAN": {"cell_angstrom": [10.5, 10.5, 29.0], "elements": "Si O Si O O Si Si O Si O O O O Si O Si O O O O Si O Si O O Si Si Si O O O O Si O O Si O O O Si O O O Si O Si O O O O O O O Si Si O O O O O O O Si Si Si O Si O O Si O O Hf Hf Hf Hf Hf O O O Hf Hf O Hf Hf O O O O O O Hf O O O O O O Hf Hf O Hf O O O O O O Hf O O O Hf O Hf O Hf Hf O O O O O Hf O Hf O O O O O Hf Hf O Hf Hf O O O O O O O O O O O Ca O Ca O O Ca O Sr Ca O Sr Ca Ca", "tags": "1111001010010000000001011110000101010010101000101011001100011111111100112221222221112211211212121111121211121212221211212212121212211221211121221111111111111111", "positions_angstrom": [[7.107, 4.8, 9.189], [4.257, 3.483, 11.844], [0.969, 3.689, 9.798], [2.377, 1.426, 11.79], [0.617, 8.298, 5.867], [5.634, 7.336, 8.548], [4.896, 4.872, 11.164], [6.863, 6.361, 8.998], [10.244, -0.059, 14.011], [8.092, 10.269, 7.944], [0.619, 5.64, 6.003], [4.854, 8.008, 9.786], [3.835, 1.949, 5.377], [0.667, 4.243, 6.833], [4.625, 6.351, 7.722], [8.202, 0.136, 6.349], [4.425, 3.103, 7.618], [7.179, 9.641, 5.537], [0.771, 4.534, 8.432], [8.822, 2.155, 8.578], [4.677, 1.736, 8.457], [5.752, 4.23, 9.888], [8.435, 2.931, 7.211], [5.26, 0.998, 13.39], [9.576, 7.548, 15.102], [0.789, 2.689, 14.535], [3.253, 2.497, 11.019], [1.352, 7.004, 6.463], [7.817, 1.752, 6.226], [5.42, 7.312, 5.376], [9.778, 3.491, 6.511], [4.919, 5.502, 15.224], [3.579, 0.453, 6.02], [9.878, 9.997, 12.483], [2.006, 3.444, 6.4], [3.601, 7.596, 10.778], [9.753, 10.49, 5.869], [1.272, 7.04, 8.097], [0.458, 4.101, 13.864], [5.799, 8.831, 5.942], [3.93, 8.321, 12.162], [2.869, 7.014, 5.915], [2.551, 3.604, 10.066], [7.788, 0.97, 8.992], [6.238, 1.427, 8.781], [0.658, 9.84, 6.365], [8.383, 4.726, 10.221], [2.009, 0.063, 5.81], [10.105, 6.814, 9.928], [0.725, 9.852, 7.974], [8.313, 0.49, 10.488], [5.886, 5.432, 12.252], [3.978, 0.544, 7.598], [3.627, 3.347, 6.223], [9.596, 5.672, 10.907], [0.377, 2.226, 9.968], [5.976, 8.555, 7.535], [4.214, 4.76, 5.624], [7.401, 4.099, 7.734], [3.914, 0.528, 17.682], [7.896, 8.512, 11.418], [3.984, 1.562, 9.894], [6.338, 5.922, 15.718], [0.69, 7.922, 9.387], [5.509, 0.164, 14.724], [3.723, 5.955, 10.792], [9.026, 9.544, 11.122], [10.06, 7.911, 18.408], [4.566, 9.791, 5.459], [4.319, 6.324, 6.119], [0.285, 4.557, 10.996], [2.13, 8.145, 10.222], [7.364, 4.088, 21.881], [9.951, 2.334, 22.98], [4.701, 9.337, 22.972], [9.269, 5.39, 14.358], [9.954, 9.334, 22.977], [8.804, 0.588, 23.405], [5.955, 5.835, 21.396], [3.233, 5.837, 21.592], [2.117, 4.088, 21.884], [3.255, 5.978, 19.132], [7.386, 9.512, 17.346], [8.988, 2.173, 19.428], [9.95, 5.833, 22.979], [5.995, 4.09, 23.356], [10.228, 5.263, 16.239], [2.604, 4.044, 19.716], [0.745, 7.59, 23.346], [4.351, 7.645, 18.44], [10.197, 3.788, 18.843], [2.118, 7.588, 21.876], [2.174, 7.831, 19.737], [8.803, 4.088, 23.408], [7.812, 2.29, 17.745], [0.744, 4.083, 23.353], [6.226, 1.099, 15.877], [2.241, 2.416, 17.484], [6.349, 0.75, 17.993], [2.446, 0.617, 16.225], [2.391, 0.504, 19.8], [7.366, 7.582, 21.877], [10.11, 0.62, 18.959], [3.23, 2.34, 21.596], [5.223, 2.452, 18.574], [10.616, 2.572, 16.039], [7.744, 4.085, 19.757], [0.706, 2.33, 21.398], [3.298, 2.229, 19.127], [8.485, 5.833, 21.586], [7.561, 7.352, 19.758], [5.952, 2.346, 21.396], [7.368, 0.587, 21.878], [3.23, 9.338, 21.584], [3.492, 9.406, 18.944], [5.994, 0.589, 23.344], [0.451, 9.383, 19.212], [6.371, 8.109, 18.497], [8.804, 7.58, 23.405], [2.285, 2.09, 14.752], [8.48, 2.339, 21.591], [3.554, 7.591, 23.403], [5.444, 9.812, 19.087], [4.701, 2.339, 22.982], [7.47, 0.835, 19.75], [2.115, 0.587, 21.878], [7.061, 4.652, 16.493], [3.554, 0.586, 23.403], [10.314, 9.204, 10.135], [0.703, 9.338, 21.392], [5.995, 7.588, 23.349], [7.928, 8.524, 15.557], [6.46, 4.004, 18.284], [3.554, 4.091, 23.413], [4.703, 5.838, 22.982], [0.85, 4.033, 17.332], [5.953, 9.333, 21.389], [1.788, 9.524, 17.583], [1.173, 10.041, 14.685], [4.994, 5.198, 18.654], [0.71, 5.833, 21.399], [9.274, 6.005, 12.43], [0.744, 0.582, 23.352], [8.477, 9.335, 21.595], [6.352, 9.26, 14.481], [8.169, 3.74, 14.045], [7.346, 6.531, 14.545], [3.174, 10.29, 13.049], [8.98, 10.271, 15.018], [0.776, 7.385, 16.52], [10.321, 1.587, 13.742], [6.626, 7.188, 16.741], [6.252, 7.626, 12.616], [3.962, 10.255, 15.221], [5.529, 3.527, 13.953], [9.404, 5.956, 19.495], [2.025, 5.706, 17.642], [9.252, 2.682, 11.815], [1.481, 0.358, 9.767], [8.411, 2.071, 15.568]]}, "run_times": ["melt and quench of 2 cells with the learned potential PET-MAD, 64 runs (160 atoms): 1,913 to 5,039 s each on 4 vCPUs (AMD EPYC, Intel Xeon).", "r²SCAN relaxation, 128 runs (160 atoms): 140 to 830 s each on 16 vCPUs (AMD EPYC, Intel Xeon).", "HSE06 single point, 4 runs (160 atoms): 437 to 638 s each on 16 vCPUs (AMD EPYC)."]}